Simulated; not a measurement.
{"material": "amorphous Sr₀.₈Ge₀.₂O₁.₂ on 4H-SiC", "family": "amorphous insulators on GaN and silicon carbide", "design": {"channel": "4H-SiC", "host": "Sr", "guest": "Ge", "share": 0.2, "nitrogen": 0}, "what": "one cell of amorphous Sr₀.₈Ge₀.₂O₁.₂", "formula": "Sr36Ge9O54", "method": "Quenched from the melt with the learned potential PET-MAD, which also gave the vibrations, and relaxed with its cell in r²SCAN (our DFT code). The gap with vibrations is from one snapshot, so its difference from the gap at rest is noisy. A gap is at Γ. It passes over one filled level for every 20 anions, and up to as many empty ones that are spread over fewer than ten atoms. Our DFT code is version 0.2.0, and VASP is version 6.6.1, in our patched build r10. PET-MAD gives forces in two ways, as the gradient of its energy and by a quicker direct prediction, which needn't agree with it. This cell was quenched with the gradient, and the glasses in the method's own check against measurements with the direct forces. The optical permittivity is from r²SCAN in VASP.", "check_against_measurements": {"summary": "Barriers for holes were compared with 18 photoemission values from three groups, mostly of simple oxides on GaN. A change of insulator within one group's values was 0.63 eV off, against 1.03 eV for predicting no change, but among the metal oxides alone it was hardly better than predicting no change. Barriers for electrons failed the same check (1.6 eV off, no better than no change), and oxynitrides, the interface's own dipole and the other properties are unchecked.", "properties": {"barrier for holes": {"bar": "missed, with an error in a change of 0.63 eV, where 0.5 was allowed and predicting no change gives 1.03", "least_change_taken_as_resolved": "0.65 eV"}}, "failed": {"barrier for electrons": "an error in a change of 1.63 eV, against a bar of 0.50 and 1.60 for predicting no change"}}, "known_limit": "Against 12 measured cases on GaN and SiC, ten of this method's conduction edges were within about 0.8 eV, as often high as low. MgO's was about 3 eV too low, and that of an oxide of Al and Ti 1.5 eV too high. So a change in the barrier for electrons between insulators was no better than predicting none.", "caveats": ["By our own rule, a cell is partly crystallised if its cations' strongest Bragg peak is over half a perfect crystal's. Glassy ones have 0.15 to 0.4 of it, and some lie between.", "The hybrid's gaps of these glasses can miss those of real films by about 2 eV either way. Silica's is 9.9 eV against a measured 8.9 (Afanas'ev and Stesmans, 2000), and MgO's barriers on GaN are 2.3 eV for holes and 0.1 for electrons, against a measured 1.2 and 2.8 (Supardan and colleagues, 2019)."], "quench_ps": 14.1, "partly_crystallised": false, "density_g_cm3": 4.395, "optical_permittivity_zz": 3.108, "gap_ev": {"r2scan": 2.809, "hse06": 3.781, "dielectric_dependent_pbe0": 5.142, "dielectric_dependent_pbe0_with_vibrations": 4.984}, "cations": {"Ge": {"anions_around": 4.0, "median_bond_angstrom": 1.771}, "Sr": {"anions_around": 5.694, "median_bond_angstrom": 2.55}}, "largest_force_left_ev_angstrom": 0.041, "structure_from_learned_potential": {"lattice_angstrom": [[12.162, 0.0, 0.0], [0.0, 12.162, 0.0], [0.0, 0.0, 12.162]], "sites_fractional": [["O", 0.0079, 0.2494, 0.172], ["Sr", 0.8834, 0.1179, 0.2226], ["O", 0.7901, 0.1811, 0.8761], ["O", 0.6369, 0.3284, 0.4635], ["Sr", 0.8886, 0.0095, 0.9265], ["Sr", 0.1447, 0.3414, 0.5995], ["O", 0.3689, 0.1686, 0.1521], ["Sr", 0.1109, 0.3967, 0.2504], ["O", 0.5586, 0.3653, 0.0676], ["O", 0.8427, 0.9199, 0.5544], ["Sr", 0.4529, 0.3559, 0.5105], ["O", 0.4184, 0.724, 0.6947], ["Sr", 0.5044, 0.756, 0.5241], ["O", 0.3651, 0.5534, 0.9741], ["O", 0.824, 0.5685, 0.4166], ["Ge", 0.6702, 0.9869, 0.2001], ["Sr", 0.5928, 0.3075, 0.2544], ["Sr", 0.9623, 0.5194, 0.7354], ["O", 0.735, 0.4487, 0.2394], ["Sr", 0.1513, 0.1224, 0.1394], ["O", 0.05, 0.0015, 0.258], ["O", 0.2147, 0.0129, 0.5355], ["Sr", 0.0796, 0.1401, 0.4183], ["Ge", 0.3516, 0.1627, 0.2951], ["O", 0.9657, 0.7151, 0.6721], ["O", 0.2264, 0.2265, 0.317], ["Sr", 0.62, 0.1064, 0.4472], ["O", 0.0114, 0.873, 0.8425], ["O", 0.3139, 0.2905, 0.8914], ["Sr", 0.1772, 0.1525, 0.8164], ["Sr", 0.7007, 0.8062, 0.0143], ["O", 0.3194, 0.8243, 0.4393], ["Ge", 0.76, 0.5801, 0.9006], ["O", 0.8607, 0.4101, 0.6137], ["O", 0.637, 0.6148, 0.9717], ["O", 0.3362, 0.0172, 0.3307], ["Sr", 0.4347, 0.0643, 0.9976], ["O", 0.4394, 0.6631, 0.25], ["O", 0.8596, 0.1247, 0.4174], ["Sr", 0.9912, 0.6017, 0.0408], ["Sr", 0.5802, 0.548, 0.1453], ["Ge", 0.8226, 0.5579, 0.2705], ["Ge", 0.3336, 0.9664, 0.471], ["O", 0.0941, 0.644, 0.8631], ["O", 0.3355, 0.2621, 0.664], ["O", 0.6816, 0.714, 0.5622], ["Sr", 0.9819, 0.3094, 0.9868], ["O", 0.7456, 0.1247, 0.6133], ["Sr", 0.3666, 0.3722, 0.0704], ["Sr", 0.8872, 0.2493, 0.7173], ["O", 0.2311, 0.5796, 0.3194], ["O", 0.1742, 0.7996, 0.6974], ["O", 0.508, 0.1839, 0.8369], ["Sr", 0.6986, 0.5132, 0.5735], ["O", 0.0603, 0.3287, 0.7893], ["O", 0.0616, 0.1023, 0.967], ["O", 0.7978, 0.9523, 0.1324], ["Sr", 0.2092, 0.4743, 0.8677], ["Ge", 0.4141, 0.2841, 0.7848], ["O", 0.645, 0.9156, 0.3247], ["O", 0.5687, 0.9461, 0.1047], ["O", 0.1293, 0.45, 0.045], ["Ge", 0.858, 0.062, 0.5486], ["O", 0.7207, 0.9131, 0.856], ["O", 0.9856, 0.0985, 0.6093], ["Sr", 0.3383, 0.9051, 0.7183], ["O", 0.2999, 0.8607, 0.1233], ["Ge", 0.3752, 0.5594, 0.332], ["Sr", 0.6551, 0.0709, 0.7755], ["O", 0.4962, 0.4019, 0.7599], ["Sr", 0.1626, 0.894, 0.9815], ["O", 0.4189, 0.5625, 0.4716], ["O", 0.834, 0.4588, 0.9323], ["Sr", 0.7856, 0.7779, 0.4213], ["Sr", 0.6547, 0.3319, 0.9094], ["O", 0.4589, 0.2032, 0.3777], ["Sr", 0.0266, 0.5786, 0.4444], ["O", 0.8457, 0.6935, 0.9218], ["Sr", 0.267, 0.6575, 0.5818], ["O", 0.0428, 0.342, 0.4335], ["O", 0.6761, 0.1259, 0.2364], ["O", 0.0098, 0.7751, 0.3994], ["O", 0.4226, 0.4368, 0.2698], ["O", 0.7763, 0.6845, 0.212], ["Sr", 0.1754, 0.8422, 0.288], ["Sr", 0.0447, 0.8834, 0.5631], ["Sr", 0.2673, 0.6561, 0.1082], ["Sr", 0.7827, 0.7811, 0.7201], ["O", 0.135, 0.5255, 0.6196], ["Ge", 0.06, 0.7545, 0.7768], ["Sr", 0.4479, 0.86, 0.2427], ["O", 0.2976, 0.0019, 0.8776], ["O", 0.7161, 0.5767, 0.7637], ["O", 0.4582, 0.9754, 0.5438], ["Sr", 0.9382, 0.8245, 0.2168], ["Sr", 0.4921, 0.5936, 0.8272], ["O", 0.0842, 0.7576, 0.1162], ["Sr", 0.8422, 0.3421, 0.4306], ["O", 0.9616, 0.537, 0.2385]]}, "structure_after_r2scan": {"lattice_angstrom": [[12.199, 0.183, -0.513], [0.183, 11.986, 0.238], [-0.513, 0.238, 12.103]], "sites_fractional": [["O", 0.0447, 0.2309, 0.2035], ["Sr", 0.8966, 0.1115, 0.232], ["O", 0.7775, 0.1725, 0.876], ["O", 0.6425, 0.3517, 0.47], ["Sr", 0.8808, 0.0061, 0.9317], ["Sr", 0.1214, 0.3354, 0.6197], ["O", 0.345, 0.1777, 0.1625], ["Sr", 0.1195, 0.4145, 0.2642], ["O", 0.5424, 0.3545, 0.0708], ["O", 0.8639, 0.9395, 0.5411], ["Sr", 0.4512, 0.3544, 0.4917], ["O", 0.4213, 0.7256, 0.6978], ["Sr", 0.5095, 0.7592, 0.5364], ["O", 0.3789, 0.5574, 0.9833], ["O", 0.8129, 0.5768, 0.3983], ["Ge", 0.672, 0.9892, 0.1894], ["Sr", 0.6031, 0.3108, 0.2595], ["Sr", 0.97, 0.5248, 0.758], ["O", 0.7353, 0.4503, 0.2245], ["Sr", 0.1649, 0.069, 0.1628], ["O", 0.0494, 0.9828, 0.2993], ["O", 0.2273, 0.0116, 0.5371], ["Sr", 0.1, 0.1647, 0.4142], ["Ge", 0.3591, 0.1779, 0.3073], ["O", 0.9729, 0.7075, 0.6535], ["O", 0.2656, 0.2632, 0.3671], ["Sr", 0.6409, 0.0805, 0.4417], ["O", 0.0001, 0.8773, 0.8109], ["O", 0.3044, 0.2709, 0.9072], ["Sr", 0.152, 0.1372, 0.8147], ["Sr", 0.6857, 0.8026, 0.006], ["O", 0.3265, 0.825, 0.435], ["Ge", 0.7535, 0.5476, 0.8862], ["O", 0.882, 0.4352, 0.6074], ["O", 0.6483, 0.6058, 0.9606], ["O", 0.3296, 0.0319, 0.3328], ["Sr", 0.4176, 0.0926, 0.9945], ["O", 0.4463, 0.6725, 0.2413], ["O", 0.8704, 0.1481, 0.4222], ["Sr", 0.9867, 0.6013, 0.0289], ["Sr", 0.5608, 0.5477, 0.1239], ["Ge", 0.817, 0.5647, 0.2521], ["Ge", 0.3385, 0.9671, 0.4692], ["O", 0.1107, 0.665, 0.8675], ["O", 0.2918, 0.2203, 0.6817], ["O", 0.696, 0.7228, 0.5708], ["Sr", 0.0126, 0.3038, 0.0069], ["O", 0.7584, 0.1262, 0.6183], ["Sr", 0.3503, 0.3713, 0.0811], ["Sr", 0.8639, 0.2734, 0.7324], ["O", 0.2448, 0.5908, 0.2994], ["O", 0.1768, 0.8041, 0.6809], ["O", 0.5022, 0.1954, 0.8303], ["Sr", 0.6994, 0.518, 0.5699], ["O", 0.0496, 0.329, 0.8098], ["O", 0.0606, 0.0819, 0.9841], ["O", 0.7956, 0.9524, 0.1269], ["Sr", 0.2208, 0.4779, 0.8566], ["Ge", 0.3795, 0.275, 0.786], ["O", 0.652, 0.9155, 0.3167], ["O", 0.5618, 0.9537, 0.0949], ["O", 0.144, 0.4626, 0.0508], ["Ge", 0.8777, 0.0838, 0.5568], ["O", 0.7193, 0.9126, 0.8503], ["O", 0.9978, 0.1341, 0.6267], ["Sr", 0.337, 0.9129, 0.7181], ["O", 0.2744, 0.8749, 0.136], ["Ge", 0.3889, 0.5699, 0.3262], ["Sr", 0.6421, 0.0757, 0.7627], ["O", 0.4039, 0.4141, 0.7465], ["Sr", 0.1523, 0.8867, 0.9675], ["O", 0.4289, 0.5699, 0.4704], ["O", 0.8463, 0.4402, 0.9447], ["Sr", 0.7893, 0.7802, 0.4232], ["Sr", 0.6523, 0.316, 0.9293], ["O", 0.4879, 0.1939, 0.3728], ["Sr", 0.0028, 0.5708, 0.4878], ["O", 0.8411, 0.6567, 0.8604], ["Sr", 0.2739, 0.6472, 0.5876], ["O", 0.0442, 0.3656, 0.4356], ["O", 0.6869, 0.1266, 0.2299], ["O", 0.0117, 0.7516, 0.398], ["O", 0.4323, 0.4413, 0.2749], ["O", 0.7673, 0.6933, 0.1852], ["Sr", 0.1754, 0.7958, 0.2908], ["Sr", 0.0579, 0.8926, 0.5199], ["Sr", 0.2587, 0.6538, 0.0904], ["Sr", 0.8095, 0.8094, 0.7144], ["O", 0.1462, 0.5223, 0.6561], ["Ge", 0.0671, 0.7609, 0.7559], ["Sr", 0.4427, 0.8728, 0.238], ["O", 0.2916, 0.9947, 0.8798], ["O", 0.6775, 0.4823, 0.7773], ["O", 0.4702, 0.9729, 0.5414], ["Sr", 0.9338, 0.813, 0.2169], ["Sr", 0.4876, 0.5767, 0.824], ["O", 0.0678, 0.761, 0.1045], ["Sr", 0.8418, 0.3553, 0.4245], ["O", 0.954, 0.5438, 0.2229]]}, "run_times": ["r²SCAN and HSE06 on the channel's crystal in our DFT code (8 atoms): 8 s on 16 vCPUs (Intel Xeon).", "melt and quench of the insulator on the channel with PET-MAD, 10 runs (279 atoms): 861 to 2,237 s each on 16 vCPUs (AMD EPYC, Intel Xeon).", "r²SCAN relaxation of the stack in our DFT code, 10 runs (375 atoms): 296 to 822 s each on 16 vCPUs (AMD EPYC, Intel Xeon).", "melt, quench and vibrations of the glass with PET-MAD, on its energy's gradient, 6 runs (99 atoms): 2,099 to 3,152 s each on 4 vCPUs (AMD EPYC, Intel Xeon).", "r²SCAN relaxation of the glass in our DFT code, 6 runs (99 atoms): 117 to 801 s each on 16 vCPUs (AMD EPYC, Intel Xeon).", "levels of the glass in our DFT code, once with HSE06 and twice with dielectric-dependent PBE0, 6 runs (99 atoms): 247 to 426 s each on 16 vCPUs (AMD EPYC, Intel Xeon)."]}